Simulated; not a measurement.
{"formula": "SrSc2F8", "space_group": "C2/m", "property": "point defect", "of": {"defect": "Mg on Sc's site"}, "method": {"name": "r²SCAN supercell at one k-point, searched from several starting structures in PBEsol, relaxed in VASP, given its energies by single points in our DFT code, corrected for its size, and set against HSE06's band edges", "program": "VASP 6.6.1 for the supercells' structures, with our DFT code for their energies, our DFT code for the band edges and the permittivity, our DFT code for the search for higher spins, and pydefect 0.10.1 for the correction", "known_error": "Twenty-four acceptors' levels were 0.26 eV from measured ones on average, and mostly too deep; formation energies were 0.5 eV off for Schottky and Frenkel pairs, nearly all in halides, and a like calculation of neutral oxygen vacancies was 0.8 eV off. All those tests but the oxygen vacancies' had VASP's energies for the supercells, and not our DFT code's. For those energies the cells weren't relaxed again in our DFT code, which would usually change the energies only slightly. A capture's relaxation and emission peak are more sensitive to that."}, "notes": ["Charges from +1 to −1 were calculated, in a supercell of 66 atoms whose images lie 9.5 Å apart. There, at one mean-value k-point, away from Γ, VASP relaxed ten defect structures with PBEsol, and then, with r²SCAN, the best at each charge that the defect held. A relaxation stops, often at its first step in the second functional, once it is predicted to gain under 4 meV more in the first or 8 meV in the second, and that gain is counted. One that runs out of steps may have up to 50 meV left. The size correction (after Kumagai and Oba) uses a static permittivity of 10.9 to 13.7 by axis.", "The remaining notes are on the crystal's structure and ground state.", "The gap of a halide in r²SCAN is typically 25 to 35% too narrow, by our tests."], "values": {"host_band_gap_eV": 8.1, "stable_charges": [0, -1], "further_charges_may_be_stable": true, "transition_levels": [{"charges": "0/-1", "above_valence_band_eV": 1.46, "below_conduction_band_eV": 6.64}], "formation_energy_with_fermi_level_at_valence_band_top_eV": {"0": 1.99, "-1": 3.45}, "formation_energy_with_fermi_level_in_mid_gap_eV": -0.6, "growth_for_these_energies": {"favours_the_defect": "most", "chemical_potentials_from_elements_at_0_K_eV": {"Mg": -9.33, "Sc": -13.75}, "in_equilibrium_with": ["the phases into which the crystal would decompose, in its place", "F₂ gas at 1000 K and 1 bar", "solid ScF₃ from the Materials Project", "solid MgF₂ from the Materials Project"]}, "unpaired_electrons": {"0": 1, "-1": 0}, "capture_of_a_carrier": {"charge_before": 0, "captures": "electron", "zero_phonon_line_eV": 6.64, "relaxation_energy_eV": null, "mean_phonon_energy_meV": null, "huang_rhys_factor": null, "classical_barrier_to_nonradiative_capture_eV": null, "emission_peak_if_radiative_eV": null, "emission_width_at_300_K_eV": null}}, "structure": {"cell": {"a": 6.547, "b": 9.784, "c": 4.026, "beta": 100.07}, "sites": [["Sr", "2a", 0, 0, 0], ["Sc", "4h", 0, 0.3237, 0.5], ["F", "4g", 0, 0.2593, 0], ["F", "4i", 0.3928, 0, 0.2216], ["F", "8j", 0.1894, 0.1388, 0.5674]], "relaxed_in": "r²SCAN", "starting_structure": "a calculated one from the Alexandria database"}, "ground_state": {"method": "r²SCAN", "program": "our DFT code", "energy_above_hull_meV_per_atom": 13, "magnetic_order": "none"}, "notes_on_the_results": {"notes": ["Aligned by the mean electrostatic potential, HSE06's valence-band top lies 1.06 eV below r²SCAN's, and its conduction-band bottom 0.77 eV above r²SCAN's, whose gap is 6.28 eV with the supercell's settings. Unless it is said below, a deep level stays put while those edges move, so its depth changes by that edge's shift.", "The formation energies and levels are from single points in our DFT code with r²SCAN, at the same k-point, on the structures that VASP relaxed: the perfect cell's and the defect's at charges of +1, 0 and −1. The elements' energies are our DFT code's too, as the chemical potentials are. The structures, the spins, the orbitals that decide which states count and the relaxation that follows a capture are VASP's. So are r²SCAN's own gap and band edges above, and the energy by which the perfect crystal traps a carrier, which therefore compares only roughly with the energies here.", "At a charge of −1, it has 8 F at 2.12 to 2.25 Å, where Sc had 8 F at 2.11 to 2.18 Å. At a charge of 0, with one unpaired electron and 87% of the atoms' spin on two F, it has 8 F at 2.07 to 2.30 Å, where Sc had 8 F at 2.11 to 2.18 Å. At a charge of +1, with two unpaired electrons and 88% of the atoms' spin on four F, it has 8 F at 2.05 to 2.37 Å, where Sc had 8 F at 2.11 to 2.18 Å.", "These energies put the crystal 13 meV per atom above its competing phases of other formulas, which is within the functional's error, so it is taken as level with them, which narrows the chemical potentials' range or fixes them.", "Where a closed shell's last filled and first empty orbitals lay close in energy and were at least partly localised, our DFT code relaxed it in r²SCAN both without spin and as a triplet. For the charge of +1, where they lay 0.70 eV apart, the triplet was then relaxed in VASP too, and there it lies 1.28 eV lower than the closed shell, and so takes its place. No state with opposed spins and no net moment was sought.", "At a charge of 0 the defect can capture an electron from the conduction-band bottom, which frees 6.64 eV. The energy that the atoms then give to phonons is too sensitive to the small forces that were left on the initial structure, so it isn't given, and nor is what follows from it. Any error in HSE06's gap passes into these energies. The electron is taken from its band's edge, though by this method it first traps itself in this crystal, by 1.24 eV, which would lower the zero-phonon line by as much.", "At a charge of +1, but for the move of the valence-band top to HSE06's, holes are bound hardly more deeply than in the perfect crystal, if at all, and may lie on the host. So that charge isn't counted. Whether a charge more positive than 0 is stable isn't known, since that turns on an energy that this method can't give.", "F₂ is taken as no richer than at 1000 K and 1 bar, and all else is at 0 K. With the Fermi level less than 4.66 eV below the conduction-band bottom its energy is below zero, so it would form until it had pushed the Fermi level back.", "Each charge's spin was chosen at a k-point that splits degenerate levels, and in PBEsol unless another came close there or a triplet was run as above, so a higher one may be the true one. Only the nearest neighbours are listed, so longer bonds may be left out. HSE06 often makes so wide a gap too narrow, by a few tenths of an eV or, in the widest, by over 2 eV, so levels may lie further from one edge or both than is given, and one just inside the true gap may be missed. The edges' error also passes into the formation energies of charged states, and of those with a shallow or localised carrier.", "With two or more holes, this defect may have a lower structure than the search found, since the atoms around it can then bond or move in more ways than were tried. So the values that this is likeliest to change aren't given, and the others are for the structures that were found."]}, "run_times": {"this_property": ["Our DFT code, r²SCAN single point (11 atoms, 80 k-points): 13 s on 4 vCPUs (Intel Xeon).", "Our DFT code, HSE06 single point with band energies (11 atoms, 45 k-points, bands at 3 k-points): 24 s on 16 vCPUs (AMD EPYC).", "Our DFT code, r²SCAN single point with band energies (11 atoms, 175 k-points, bands at 4 k-points): 20 s on 4 vCPUs (Intel Xeon).", "Our DFT code, r²SCAN DFPT Γ-point phonons, permittivity and Born charges with their ground state (11 atoms, 80 k-points, further k-points of its own for the field's response): 18 s on 16 vCPUs (AMD EPYC).", "pydefect, finite-size charge corrections, 13 runs: 2 to 3 s each on 4 vCPUs, summing to 31 s.", "Our DFT code, r²SCAN relaxation of a supercell's atoms, to compare its spins, 2 runs (66 atoms, 1 k-point): 29 s (2 steps) and 29 min (spin-polarised, 16 steps) on 4 vCPUs (Intel Xeon).", "Our DFT code, r²SCAN single point, 4 runs (66 atoms, 1 k-point): from 19 s (charged cell) to 40 s (spin-polarised, charged cell) on 4 vCPUs (Intel Xeon), summing to 2.0 min.", "Its runs, timed or not, include those on the perfect crystal, and any on an element, but not those behind its hull of competing phases."]}}